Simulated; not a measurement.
{"fragment": "BF2", "formula": "BF2", "face": "Mo(110)", "about": "Part of a network of reactions for the thermal atomic layer deposition of Mo on itself. The slab was cut from the crystal at rev-vdW-DF2's lattice (a = 3.149 Å), and is 6.7 Å thick, with its lowest 50% of atoms held. In rev-vdW-DF2's tests of this slab with Cl, CO and an adatom, a finer k-mesh than the energies' moved an energy of adsorption by up to 0.03 eV (1.5%), a wider cell (where the site was the same) by 0.02 eV (0.8%), and more held layers by 0.02 eV (0.9%), where the percentages are of those energies' mean size. ", "method": "Plane-wave PAW DFT. rev-vdW-DF2 made the structures and vibrations, from starts that learned potentials proposed, and r²SCAN+rVV10, optB88-vdW and RPBE are single points on those structures. optB88-vdW is close kin to rev-vdW-DF2, so their agreement shows little, and RPBE has no dispersion, so it binds large fragments too weakly. A star marks what is adsorbed. Each fragment is alone in its cell on a clean face, where a film that grows is crowded and rough. Energies are electronic, with no zero-point energy unless they say so. The slab is Mo64, with its lowest 32 atoms held, in a cell of 1.12 nm² by 22.5 Å, with a dipole correction. Its k-mesh is 2×2 shifted for structures and 3×3 for energies, which are extrapolated from a Gaussian smearing of 0.2 eV. Each energy had a search for lower electronic states. rev-vdW-DF2's also tested for a magnet, and the other methods have spin only where it found one. Free molecules and solids were relaxed in rev-vdW-DF2 too, in cells and meshes of their own, and each method has one cutoff for them and the slab. Atoms count as bonded within 1.22 times the sum of their covalent radii plus 0.1 Å, and hollows of different stacking aren't told apart. Wavenumbers are with the slab held still, so by the reduced mass the stretch of a bond to one of its atoms is too low, by up to about half where that atom is much the lighter.", "search": "The learned potential PET-MAD relaxed 112 starts, which were made by docking it at random sites. It then tried 64 changes to the lowest. Another learned potential relaxed 144 more starts. DFT relaxed 5 of the proposed structures.", "known_errors": ["Against 9 binding energies of H, O and small molecules on Ru, Rh and Ir, derived from measurements, the mean absolute error was 0.33 eV (29% of the mean size) in rev-vdW-DF2, 0.49 (43%) in r²SCAN+rVV10, 0.33 (29%) in optB88-vdW and 0.29 (25%) in RPBE. In rev-vdW-DF2, all of them were too strong. RPBE's error is mostly that of NH₃ and two alkanes, which it binds too weakly or not at all. In rev-vdW-DF2, 7 differences between them of over 0.2 eV (0.61 on average) were 25% off, and 100% had the right sign. So rev-vdW-DF2 missed our pass mark (0.2 eV and 25%, with differences under 50% off and 85% right in sign). Trends between faces are barely tested. No measured case had a halogen, a precursor or a large ligand, or was on Mo or a compound.", "A random 75 early fragments were searched again, about three times as hard and from another seed. In rev-vdW-DF2 that found a state over 0.1 eV lower (3% of a mean formation energy) in 6 of them, by at most 0.8 eV. The larger ones among them had had about 50 to 65 starts on PET-MAD, where later ones have 112."], "formation_energy_eV": {"reaction": "2 HF(g) + BH3(g) → BF2* + 2.5 H2(g)", "rev-vdW-DF2": -3.41, "r²SCAN+rVV10": -3.6, "optB88-vdW": -3.45, "RPBE": -2.75, "range": "0.85 eV, 26% of their mean size (0.19 eV without RPBE)", "signs": "agree"}, "in_rev-vdW-DF2": {"bonded": "F to 1 Mo; B to 2 Mo", "bonds_to_the_slab_Å": {"F1–Mo(s)": [2.43], "B2–Mo(s)": [2.31, 2.53]}, "own_bonds_Å": {"F1–B2": 1.39, "B2–F3": 1.34}, "bader_charge_e": -0.52, "bader_charges_e": {"F1": -0.85, "B2": 1.18, "F3": -0.84}, "work_function_eV": {"clean": 4.84, "with_it": 5.05}, "d_band_centre_of_the_bonded_atoms_when_clean_eV": -0.21, "largest_move_of_a_slab_atom_Å": 0.06, "wavenumbers_cm-1": "37 65 94 129 208 367 526 960 1182", "poses_and_their_eV_above_it_on_the_structures_mesh": [["F to 1 Mo; B to 2 Mo", 0.0], ["B to 2 Mo; F to 1 Mo", 0.0], ["B to 3 Mo", 0.02]], "structure_Å": "F1 0.00 0.00 2.44; B2 -0.51 1.22 2.02; F3 -0.85 2.00 3.06; Mo(s) -0.30 -0.35 0.05; Mo(s) -1.21 2.19 0.05"}, "run_times": ["a search for a fragment's poses with the learned potential PET-MAD (67 atoms): 381 s on 16 vCPUs (Intel Xeon).", "relaxations with a learned potential, and not DFT (67 atoms): 17 s on one shared H100.", "rev-vdW-DF2 relaxation of a slab, 6 runs (64 to 67 atoms): 29 to 551 s each on 16 vCPUs (AMD EPYC, Intel Xeon).", "rev-vdW-DF2 single point on a slab, with a search for lower electronic states, 4 runs (64 to 67 atoms): 19 to 405 s each on 16 vCPUs (AMD EPYC, Intel Xeon).", "r²SCAN+rVV10 single point on a slab, with a search for lower electronic states, 2 runs (64 to 67 atoms): 123 to 139 s each on 16 vCPUs (AMD EPYC).", "optB88-vdW single point on a slab, with a search for lower electronic states, 2 runs (64 to 67 atoms): 37 to 88 s each on 16 vCPUs (AMD EPYC, Intel Xeon).", "RPBE single point on a slab, with a search for lower electronic states, 2 runs (64 to 67 atoms): 32 to 40 s each on 16 vCPUs (AMD EPYC).", "rev-vdW-DF2 force constants of an adsorbate by finite differences in the DFT code (67 atoms): 390 s on 16 vCPUs (Intel Xeon)."]}